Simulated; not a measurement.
{"formula": "YPd4Al3", "space_group": "R-3m", "property": "electric field gradients and quadrupole couplings", "method": {"name": "r²SCAN", "program": "our DFT code", "known_error": "In our tests on 74 crystals, 83 quadrupole couplings of various elements lay typically 10% from the measured ones, and within 25% four times in five, though small ones can be far off."}, "notes": ["The gradients are for atoms at rest. Vzz is the tensor's principal value of largest size. A coupling is the size of eQVzz/h, for the isotope's tabulated quadrupole moment Q (Stone, IAEA, INDC(NDS)-0833, 2021). A site's number counts its element's sites in the structure's order."], "caution": "Some of these results are doubtful; see the notes after them.", "structure": {"cell": {"a": 4.285, "c": 25.168}, "sites": [["Y", "3a", 0, 0, 0], ["Pd", "6c", 0, 0, 0.1338], ["Pd", "6c", 0, 0, 0.4024], ["Al", "3b", 0, 0, 0.5], ["Al", "6c", 0, 0, 0.2413]], "relaxed_in": "r²SCAN", "starting_structure": "a calculated one from the Alexandria database"}, "values": {"sites": {"Y": {"Vzz_1e21_V_per_m2": -2.77, "asymmetry": 0.0}, "Pd1": {"Vzz_1e21_V_per_m2": 0.23, "asymmetry": 0.0, "isotope": "105Pd", "quadrupole_coupling_size_MHz": 3.72, "highest_NQR_line_MHz": 1.12}, "Pd2": {"Vzz_1e21_V_per_m2": 2.85, "asymmetry": 0.0, "isotope": "105Pd", "quadrupole_coupling_size_MHz": 45.5, "highest_NQR_line_MHz": 13.7}, "Al1": {"Vzz_1e21_V_per_m2": -0.21, "asymmetry": 0.0, "Vzz_axis": "along c (towards a neighbouring Pd)", "isotope": "27Al", "quadrupole_coupling_size_MHz": 0.744, "highest_NQR_line_MHz": 0.223}, "Al2": {"Vzz_1e21_V_per_m2": 1.92, "asymmetry": 0.0, "Vzz_axis": "along c (towards a neighbouring Pd)", "isotope": "27Al", "quadrupole_coupling_size_MHz": 6.8, "highest_NQR_line_MHz": 2.04}}}, "ground_state": {"method": "r²SCAN", "program": "our DFT code", "energy_above_hull_meV_per_atom": 47, "magnetic_order": "none"}, "notes_on_the_results": {"notes": ["By Löwdin's projections, Al1's p orbital along the axis of Vzz holds 0.69 electrons, and the two across it 0.76 each on average; Al2's p orbital along the axis of Vzz holds 0.75 electrons, and the two across it 0.80 each on average. These counts move charge from anions to cations, so they compare only between sites with like neighbours, and to about 0.03 electron. In our tests an imbalance of under 0.2 electron followed the gradient poorly.", "The gradient at Pd1 and Pd2 is what is left of large parts that cancel. In our repeats of gradients over 0.3 × 10²¹ V/m² that passed our other checks, our DFT code's and VASP's sizes differed by over a quarter at 3 of 36 sites of Pd and 12 of 55 of Pt.", "At Y, Pd1 and Pd2, a coarser mesh of k-points may change the gradient by up to a quarter, or by 0.04 × 10²¹ V/m² where it is small."]}, "run_times": {"this_property": ["Our DFT code, r²SCAN single point with electric field gradients (8 atoms, 3,200 k-points): 10 s on 16 vCPUs (AMD EPYC).", "Our DFT code, r²SCAN single point with electric field gradients (8 atoms, 1,350 k-points): 25 s on 4 vCPUs (Intel Xeon).", "Our DFT code, r²SCAN single point (8 atoms, 722 k-points): 15 s on 4 vCPUs (AMD EPYC).", "Together these used 5.3 vCPU-minutes."]}}